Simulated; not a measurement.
{"formula": "Ag2CdSnSeS3", "space_group": "Cm", "property": "point defect", "of": {"defect": "Ag vacancy"}, "method": {"name": "HSE06 supercell at one k-point, with the atoms held where r²SCAN+rVV10 left them after a search in PBEsol, and corrected for its size", "program": "VASP 6.6.1, with our DFT code for the band gap and the permittivities, our DFT code for the step to the valence-band top, and pydefect 0.10.1 for the correction", "known_error": "This sort of defect wasn't checked systematically, but donors' levels deeper than 0.1 eV were 0.3 eV from measured ones on average, and anion vacancies' 0.5 eV. Any check of this hybrid's levels against measurement, here or in the notes, used r²SCAN's step from the supercell's highest filled level to the valence-band top. None was repeated with the hybrid's own step, which is used here. That step is calculated in our DFT code, and is taken to be the same in VASP."}, "notes": ["Charges from +1 to −1 were calculated, in a supercell of 48 atoms whose images lie 10.9 Å apart. There, at one mean-value k-point, away from Γ, VASP relaxed eight defect structures with PBEsol, and then, with r²SCAN+rVV10, the best at each charge that the defect held. A relaxation stops, often at its first step in the second functional, once it is predicted to gain under 4 meV more in the first or 8 meV in the second, and that gain is counted. One that runs out of steps may have up to 50 meV left. The size correction (after Kumagai and Oba) uses a static permittivity of 9.0 to 10.1 by axis, from our DFT code's perturbation theory with r²SCAN. That functional gives this crystal a direct gap of only 0.52 eV, so the permittivity is a rough one, from a coarse k-mesh that avoids the points of high symmetry.", "A shallow level's depth isn't the hybrid's own, since the model takes its mass and permittivity from the study in r²SCAN.", "The remaining notes are on the crystal's structure and ground state.", "r²SCAN+rVV10 puts Cu's and Ag's filled d levels too high, so such a compound's gap is typically 0.6 to 1.1 eV too narrow, and can close."], "caution": "Some of these results are doubtful; see the notes after them.", "structure": {"cell": {"a": 8.214, "b": 8.092, "c": 7.252, "beta": 124.16}, "sites": [["Ag", "4b", 0, 0.2295, 0], ["Cd", "2a", 0.4849, 0, 0.481], ["Sn", "2a", 0.9853, 0, 0.4856], ["Se", "2a", 0.3576, 0, 0.7452], ["S", "2a", 0.8603, 0, 0.7182], ["S", "4b", 0.3681, 0.261, 0.2417]], "relaxed_in": "r²SCAN+rVV10", "starting_structure": "a calculated one from the Open Quantum Materials Database"}, "values": {"host_band_gap_eV": 1.13, "stable_charges": [0, -1], "transition_levels": [{"charges": "0/-1", "above_valence_band_eV": 0.06, "below_conduction_band_eV": 1.06, "kind": "shallow acceptor"}]}, "ground_state": {"method": "r²SCAN+rVV10", "program": "our DFT code", "energy_above_hull_meV_per_atom": 23, "magnetic_order": "none"}, "notes_on_the_results": {"notes": ["VASP then ran HSE06 on three of the defect's structures and on the perfect cell, with the atoms held. Those are the states that were stable in r²SCAN or might become so, and the hybrid hasn't tested any other charge. The valence-band top is the perfect cell's highest level, moved by HSE06's own step from its k-point to the true top, and the gap of 1.1 eV is HSE06's by our DFT code. These values leave out spin–orbit coupling, which hardly changes the ground state's gap. The step from the perfect cell's highest filled level to the valence-band top is 0.20 eV, by two HSE06 runs in our DFT code on r²SCAN+rVV10's structures: the perfect supercell at its one k-point, and the crystal's own cell on a k-mesh. Having only one k-point shifts that level, usually downwards through the exact exchange, and counting the step from it cancels that error.", "As the Fermi level rises through the gap, the defect's charge goes from 0 to −1. (0/−1) is shallow: no deeper state of its hole was found, and a hydrogen-like model with a calculated band mass of 0.44 free-electron masses binds it by roughly 0.064 eV. No positive state was found to be stable in the gap (though the crossing (+1/−1) lies only 0.01 eV inside the valence band).", "Counting from the valence-band top, the study from r²SCAN+rVV10's energies, in the same gap, has (0/−1) shallow, about 0.064 eV from the valence-band top by a hydrogen-like model.", "At a charge of −1, its 3 nearest S (at first 2.52 Å away) move about 0.2 Å inwards, and its nearest Se (at first 2.67 Å away) moves about 0.3 Å inwards.", "In HSE06 some of the charge is in a band at a charge of 0, so that state is left out.", "These further numbers aren't settled. A state at a charge of 0 isn't counted, since some of the charge is in a band. If it is counted, then by HSE06's own states, at +1, 0 and −1, (0/−1) lies 0.00 eV inside the valence band. The energy of so spread a hole depends on the cell. At its one k-point, the perfect crystal's highest filled level lies 0.20 eV below the valence-band top, and the hole gains up to 0.11 eV by exchange with itself."]}, "run_times": {"this_property": ["Our DFT code, r²SCAN single point, 2 runs (8 atoms): 11 s (60 k-points) and 22 s (180 k-points) on 4 vCPUs (AMD EPYC).", "Our DFT code, r²SCAN single point with band energies (8 atoms, 128 k-points, bands at 172 k-points): 14 s on 16 vCPUs (AMD EPYC).", "Our DFT code, r²SCAN single point with band energies, 2 runs (8 atoms): 13 s (100 k-points, bands at 4 k-points) and 18 s (128 k-points, bands at 5 k-points) on 4 vCPUs (AMD EPYC).", "Our DFT code, HSE06 single point with band energies (8 atoms, 75 k-points, bands at 1 k-point): 82 s on 16 vCPUs (AMD EPYC).", "Our DFT code, r²SCAN DFPT permittivity and Born charges with their ground state (8 atoms, 45 k-points): 95 s on 16 vCPUs (AMD EPYC).", "Our DFT code, r²SCAN DFPT Γ-point phonons with their ground state (8 atoms, 45 k-points): 7.3 min on 16 vCPUs (AMD EPYC).", "pydefect, finite-size charge corrections, 9 runs: 2 to 3 s each on 4 vCPUs, summing to 19 s.", "Our DFT code, HSE06 single point of the perfect supercell for the step to the valence-band top (48 atoms, 1 k-point): 32 s on 16 vCPUs (Intel Xeon).", "Our DFT code, HSE06 single point with band edges for the step to the valence-band top (8 atoms, 125 k-points): 37 s on 16 vCPUs (Intel Xeon).", "Its runs, timed or not, include those on the perfect crystal, and the semilocal search for the defect's structures."]}}